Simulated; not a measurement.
{"formula": "Sc4NSe3", "space_group": "Cmmm", "property": "relaxed structure and formation energy", "method": {"name": "r²SCAN", "program": "dft", "known_error": "On compounds other than oxides and halides in our tests, it missed measured formation enthalpies by 0.06 eV per atom and volumes by 1.6% on average. Its competing phases and elements may have used any of our builds. Put on one zero, their energies agreed within 0.13 meV per atom in nine of ten, but about one magnetic run in fifty ended in another state."}, "notes": ["The hull is built from a list of measured and predicted phases of these elements, in the same method. Most of those were relaxed by a learned potential and then loosely by DFT, which in a few left the potential's cell as it was.", "In our tests the cohesive energies of 22 transition metals missed by 0.4 eV per atom on average, and a compound carries its elements' errors in proportion.", "The states at the Fermi level are averaged over about 0.1 eV.", "A label such as Sc1 counts that element's sites, in the structure's order.", "The formation energy is relative to hcp Sc (ferromagnetic in r²SCAN, unlike the real metal; the moments lower that metal by about 40 meV per Sc atom), N₂ molecules and trigonal Se.", "Our list of phases has no other structure of this formula, so none was compared."], "values": {"formation_energy_eV_per_atom": -1.802, "energy_above_hull_meV_per_atom": 119, "cohesive_energy_eV_per_atom": 5.36, "band_gap_eV": 0.0, "states_at_fermi_level_per_eV_per_atom": 0.43, "unenhanced_sommerfeld_coefficient_mJ_per_K2_per_mol_of_atoms": 1.01, "density_g_per_cm3": 4.95, "volume_Å3_per_atom": 18.06, "magnetic_order": "none", "dimensions_of_bonding": 3, "is_polar": false, "nearest_neighbours_Å": {"Sc–N": 2.24, "Sc–Se": 2.65}, "neighbours": {"Sc1": "2 N at 2.38 Å (100° apart), 4 Se (2 at 2.66 and 2 at 2.88 Å) and 7 Sc (1 at 3.07, 4 at 3.27 and 2 at 3.63 Å) [ScN₂Se₄ octahedron, angles 78 to 100°]", "Sc2": "1 N at 2.24 Å, 5 Se (4 at 2.65 and 1 at 3.03 Å) and 6 Sc (4 at 3.27 and 2 at 3.63 Å) [ScNSe₅ octahedron, uneven bonds, angles 81 to 99°]", "N": "6 Sc (2 at 2.24 and 4 at 2.38 Å)", "Se1": "6 Sc (4 at 2.88 and 2 at 3.03 Å)", "Se2": "6 Sc (4 at 2.65 and 2 at 2.66 Å)"}, "lowest_mixture_of_other_formulas": [{"formula": "ScSe", "space_group": "P6_3/mmc", "share_of_atoms": 0.75, "formation_energy_eV_per_atom": -1.836, "structure_is_by_analogy": true}, {"formula": "ScN", "space_group": "Fm-3m", "share_of_atoms": 0.25, "formation_energy_eV_per_atom": -2.18, "structure_is_from": "the Materials Project"}], "energy_above_that_mixture_meV_per_atom": 119}, "structure": {"cell": {"a": 7.545, "b": 10.549, "c": 3.631}, "sites": [["Sc", "4g", 0.2964, 0, 0], ["Sc", "4j", 0, 0.2873, 0.5], ["N", "2c", 0.5, 0, 0.5], ["Se", "2d", 0, 0, 0.5], ["Se", "4e", 0.25, 0.25, 0]], "relaxed_in": "r²SCAN", "before_relaxation": {"source": "a guess, made by putting other elements into a known structure and scaling its cell", "space_group": "Cmmm", "cell": {"a": 7.545, "b": 10.617, "c": 3.719}, "sites": [["Sc", "4g", 0.2721, 0, 0], ["Sc", "4j", 0, 0.2643, 0.5], ["N", "2c", 0.5, 0, 0.5], ["Se", "2d", 0, 0, 0.5], ["Se", "4e", 0.25, 0.25, 0]]}}, "notes_on_the_results": {"notes": ["DFT reaches this structure both by itself and after a learned potential has taken the relaxation's first steps. No distortion of lower symmetry was looked for, except any that an order of spins or orbitals brings, so the crystal may be unstable against one.", "Through its 2 N and 4 Se, Sc1 shares edges with 12 Sc, and corners with 6 Sc (Sc–N/Se–Sc 180°). Through its 1 N and 5 Se, Sc2 shares edges with 12 Sc, and corners with 6 Sc (Sc–N/Se–Sc 180°).", "The ScSe in the mixture lies 33 meV per atom below a measured form, which is in space group Fm-3m (COD 1537916).", "No lower state came from starting with parallel spins."]}, "run_times": {"relaxation_and_ground_state": ["The learned potential PET-MAD, first guess at the structure, which DFT may not use (8 atoms): 9 s on 4 vCPUs (AMD EPYC).", "r²SCAN single point, 6 runs (8 atoms): from 9 s (240 k-points, light settings) to 18 s (600 k-points) on 4 vCPUs (AMD EPYC), summing to 75 s.", "r²SCAN relaxation (8 atoms, 250 k-points, 5 steps): 8 s on 16 vCPUs (AMD EPYC).", "r²SCAN relaxation (8 atoms, 96 k-points, 6 steps): 8 s on 4 vCPUs (AMD EPYC).", "r²SCAN single point with band energies (8 atoms, 324 k-points, bands at 264 k-points): 8 s on 16 vCPUs (AMD EPYC).", "Together these used 10 vCPU-minutes."]}}